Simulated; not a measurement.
{"title": "Diffusion of Mn through Ni₂Si, as an interstitial", "series": ["Guests in Ni₂Si, between the sites", "Mn in silicides, between the sites"], "method": "Plane-wave PAW DFT in our DFT code, in a neutral periodic cell of the ideal crystal, of fixed size, at 0 K, with no zero-point energy or spin–orbit coupling. The learned potential PET-OMat-S 1.0 proposed starting structures, and gives none of the values. r²SCAN relaxed them with quicker settings: a 2×2×2 k-mesh, a smearing of 0.2 eV, coarser grids, larger cores for a host's late metals, and plane waves that fade out around 390 eV. r²SCAN's energies are single points at those structures, on a 7×7×6 mesh (interpolated from a coarser one) with that cutoff at 510 eV and a search for lower electronic and magnetic states, and are extrapolated from a smearing of 0.1 eV to none. PBEsol, RPBE and optB86b-vdW gave single points on the coarse mesh, with spin only where r²SCAN has moments and with those structures stretched to each one's own lattice, and take r²SCAN's correction for the mesh.", "search": "The potential found 31 forms and tried 137 paths between them. r²SCAN then made 35 relaxations, screened the saddles that could matter by single points, and made 28 climbing-image elastic bands, from bent starts. No saddle's vibrations were calculated. The search lets the guest push out a host atom that stays near, but adds no other defect to the ideal crystal. This is diffusion through the perfect lattice, while in a real film grain boundaries are often much faster.", "definitions": "The migration barrier is the highest saddle of the lowest path found on which the guest can travel without end, over the defect's lowest form. The highest saddle over the guest's own element is the solution energy plus the barrier. The guest comes from face-centred cubic Mn (not the measured α phase), begun antiferromagnetic, whose atoms' moments, in μB, are 3.7 in r²SCAN, 0.8 in PBEsol, 2.1 in RPBE and 1.3 in optB86b-vdW. A relaxation volume is by how much the defect would swell the crystal at a fixed shape (which the bulk modulus also assumes), and directions are on the conventional cell's three axes.", "known_errors": "Interstitials' barriers in compounds haven't been checked against measurements. In tests, a final mesh 1.6 times as dense moved 9 barriers by 0.01 eV on average (0.4% of their size, and 0.03 eV at most), and 21 vacancies' formation energies by 0.03 eV on average (1.4% of their size, and 0.13 eV at most). Cells of twice the size moved 14 barriers by 0.09 eV on average (3.0% of their size, and 0.39 eV at most), and 12 vacancies' formation energies by 0.07 eV on average (2.3% of their size, and 0.29 eV at most). VASP in our DFT code's place moved 7 barriers by 0.01 eV on average (0.3% of their size, and 0.02 eV at most), and 4 vacancies' formation energies by 0.01 eV on average (0.3% of their size, and 0.02 eV at most). The search can miss a lower path or form. Of 53 routes that a test searched again, twice as hard and with other potentials, 4 ended with a saddle or a resting form over 0.1 eV lower, and 2 with one that much higher, by up to 23% of the barrier. ", "host": {"name": "Ni₂Si", "structure": "Co₂Si type", "space_group": "Pnma (62)", "r²SCAN lattice constants, Å": [4.93, 3.698, 7.01], "r²SCAN bulk modulus, GPa": 219, "supercell": "96 sites, at least 10.19 Å from their images", "formation energy, eV per atom": {"r²SCAN": -0.53, "PBEsol": -0.62, "RPBE": -0.51, "optB86b-vdW": -0.54}, "r²SCAN mean Bader charges, e": {"Ni": -0.28, "Si": 0.56}, "r²SCAN chemical potentials, in eV from the pure elements'": {"Ni-rich": {"Ni": 0.0, "Si": -1.58}, "Si-rich": {"Ni": -0.79, "Si": 0.0}}}, "values": {"migration barrier, eV": {"r²SCAN": 1.03, "PBEsol": 0.86, "RPBE": 0.8, "optB86b-vdW": 0.78}, "solution energy, eV": {"r²SCAN": 3.37, "PBEsol": 3.71, "RPBE": 3.12, "optB86b-vdW": 3.41}, "highest saddle over the guest's own element, eV": {"r²SCAN": 4.4, "PBEsol": 4.57, "RPBE": 3.92, "optB86b-vdW": 4.2}, "directions": "That barrier is for travel along [0 1 0] or any equivalent.", "migration barrier in all three dimensions, eV": {"r²SCAN": 1.25, "PBEsol": 0.96, "RPBE": 0.91, "optB86b-vdW": 0.87}, "agreement": "r²SCAN, PBEsol, RPBE and optB86b-vdW put the migration barrier from 0.78 to 1.03 eV, a spread of 24% of r²SCAN's value."}, "rates": {"about": "Each is log₁₀ of a rate in s⁻¹, as ν exp(−E/kT) with that functional's energy. ν is 2.5 THz, the frequency in a sine-shaped well of the limiting hop's r²SCAN height, length and mass. That leaves out the entropy and the number of equivalent hops, which can add two or more decades, and an error of 0.1 eV is 0.75 decades at 400 °C.", "one interstitial's passages over the highest saddle": {"100 °C": {"r²SCAN": -1.5, "PBEsol": 0.7, "RPBE": 1.6, "optB86b-vdW": 1.8}, "400 °C": {"r²SCAN": 4.7, "PBEsol": 5.9, "RPBE": 6.4, "optB86b-vdW": 6.5}, "800 °C": {"r²SCAN": 7.6, "PBEsol": 8.3, "RPBE": 8.6, "optB86b-vdW": 8.7}}}, "the lowest form, in r²SCAN": {"form": "The guest is on a site of Ni, 0.16 Å from its centre. Empty or shared site: Ni (3.3 Å from the guest). An atom of Ni (2.6 Å from the guest) lies off the sites, 2.06 Å from an atom of Si. An atom of Ni (3.9 Å from the guest) lies off the sites, 2.05 Å from an atom of Si.", "guest's nearest atoms' distances, Å": {"Si": [2.45, 2.5, 2.6, 2.62, 2.63], "Ni": [2.59, 2.59, 2.61, 2.61, 2.62, 2.67, 2.71, 2.72, 2.78, 3.15]}, "guest's Bader charge, e": 0.74, "guest's Bader volume, Å³": 10.0, "guest's moment, μB": 3.34, "relaxation volume, Å³": 21.9, "atoms around the guest (x y z from it, Å)": "Si -1.49 -1.89 -0.45; Si -1.47 1.92 -0.63; Ni 2.49 0.02 0.72; Ni 1.55 1.84 -0.97; Si 1.26 -1.82 1.36; Ni 1.56 -1.90 -0.89; Ni 0.65 0.05 2.53; Si 1.24 1.89 1.31; Ni -0.46 0.80 -2.46; Si 1.34 -0.18 -2.25; Ni -2.53 0.04 0.86; Ni -1.03 1.85 1.68; Ni -1.03 -1.78 1.78; Ni -2.28 -0.13 -1.58; Ni -0.44 -1.75 -2.58; Si -1.56 0.04 3.04"}, "the highest saddle, in r²SCAN": {"on a hop in which": "the guest moves 2.2 Å, an atom of Ni moves 1.75 Å, an atom of Ni moves 1.7 Å and an atom of Ni moves 1.01 Å", "guest's nearest atoms' distances, Å": {"Ni": [2.15, 2.24, 2.3, 2.7, 2.71, 2.74, 2.75], "Si": [2.15, 2.37, 2.53]}, "guest's Bader charge, e": 0.35, "guest's Bader volume, Å³": 10.1, "guest's moment, μB": 2.84, "relaxation volume, Å³": 21.1, "atoms around the guest (x y z from it, Å)": "Ni -1.97 0.74 0.43; Si 2.01 0.77 -0.02; Ni 0.89 -1.57 1.32; Ni 0.08 -1.61 -1.64; Si -1.15 0.48 -2.01; Si -1.55 -1.27 1.54; Ni 0.72 2.36 1.11; Ni 0.06 2.36 -1.33; Ni -0.39 0.53 2.66; Ni 1.45 0.49 -2.28; Ni -2.40 -1.31 -0.78; Ni 2.50 -1.35 -0.69; Ni 2.12 0.50 2.24; Ni -0.96 -3.11 0.32; Si -1.55 2.46 1.64; Si 1.30 -3.22 -0.14"}, "path": {"about": "Energies here are r²SCAN's with the quicker settings, over form A, which is the lowest with the final ones. These hops can be repeated without end, and each round advances the guest by 3.7 Å along [0 1 0] on average.", "forms": {"A": {"energy, eV": 0.0, "form": "The guest is on a site of Ni, 0.16 Å from its centre. Empty or shared site: Ni (3.3 Å from the guest). An atom of Ni (2.6 Å from the guest) lies off the sites, 2.06 Å from an atom of Si. An atom of Ni (3.9 Å from the guest) lies off the sites, 2.05 Å from an atom of Si."}, "B": {"energy, eV": 0.22, "form": "The guest is on a site of Ni, 0.43 Å from its centre. Empty or shared site: Ni (3.0 Å from the guest). An atom of Ni (2.2 Å from the guest) lies off the sites, 2.06 Å from an atom of Si. An atom of Ni (3.7 Å from the guest) lies off the sites, 2.08 Å from an atom of Si."}, "C": {"energy, eV": 0.46, "form": "The guest is on a site of Ni, 0.52 Å from its centre. Empty or shared site: Ni (3.1 Å from the guest). An atom of Ni (2.2 Å from the guest) lies off the sites, 2.08 Å from an atom of Si. An atom of Ni (3.8 Å from the guest) lies off the sites, 2.15 Å from an atom of Ni."}}, "hops": [{"from": "A", "to": "B", "in which": "an atom of Ni moves 1.23 Å", "top, eV": 0.38}, {"from": "B", "to": "C", "in which": "the guest moves 2.2 Å, an atom of Ni moves 1.75 Å, an atom of Ni moves 1.7 Å and an atom of Ni moves 1.01 Å", "top, eV": 1.07}, {"from": "C", "to": "B", "in which": "the guest moves 2.2 Å, an atom of Ni moves 1.75 Å, an atom of Ni moves 1.7 Å and an atom of Ni moves 1.01 Å", "top, eV": 1.07}, {"from": "B", "to": "A", "in which": "an atom of Ni moves 1.23 Å", "top, eV": 0.38}]}, "run_times": ["r²SCAN relaxation of the perfect supercell, in our DFT code (96 atoms): 31 s on 16 vCPUs (AMD EPYC).", "r²SCAN single points at the full cutoff, on the fine mesh with a search for lower electronic states, and on the coarse mesh, in our DFT code, 7 runs (96 to 97 atoms): 24 to 29 s each on one H100.", "single points in PBEsol, RPBE, optB86b-vdW, in our DFT code, 2 runs (96 to 97 atoms): 16 to 105 s each on one H100.", "relaxations of a reference crystal or molecule in each functional, in our DFT code, 8 runs (1 to 12 atoms): 6 to 52 s each on 8 vCPUs (AMD EPYC).", "a search for forms and paths with the learned potential PET-OMat-S 1.0, which only proposes structures (97 atoms): 1,271 s on 8 vCPUs (AMD EPYC).", "a stretch of the search for the lowest path, which is many r²SCAN relaxations and elastic bands, in our DFT code (97 atoms): 1,256 s on one H100."]}